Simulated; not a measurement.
{"formula": "PtCd4", "space_group": "Im-3m", "property": "plasma frequency and Fermi velocity", "method": {"name": "r²SCAN", "program": "The DFT code and BoltzTraP2 26.3.1", "known_error": "In our tests on 28 metals, its plasma frequencies missed the measured ones by 13% in the median and were mostly too high, most of all in the magnets Fe and FeSn, at 1.7 and 2.6 times the measured."}, "notes": ["BoltzTraP2 interpolated the bands from 72 irreducible k-points. The sums over the Fermi surface are at 300 K, without spin–orbit coupling. The plasma frequency is Drude's, unscreened. All electrons are taken to have one mean free path λ, which isn't calculated. Correlations that make electrons heavier are left out."], "structure": {"cell": {"a": 6.227}, "sites": [["Pt", "2a", 0, 0, 0], ["Cd", "8c", 0.25, 0.25, 0.25]], "relaxed_in": "r²SCAN", "starting_structure": "a calculated one from the Open Quantum Materials Database"}, "values": {"plasma_frequency_eV": 2.57, "rms_fermi_velocity_1e5_m_per_s": 5.3, "resistivity_times_mean_free_path_1e-16_ohm_m2": 40.7}, "ground_state": {"method": "r²SCAN", "program": "dft", "energy_above_hull_meV_per_atom": 0, "magnetic_order": "none"}, "notes_on_the_results": {"notes": ["On their own k-mesh, these sums have 0.22 states per eV and atom at the Fermi level."]}, "run_times": {"this_property": ["r²SCAN single point with band energies, 3 runs (5 atoms, 8×8×8 k-mesh): from 8 s (bands at 35 k-points) to 30 s (bands at 320 k-points) on 4 vCPUs (Intel Xeon), summing to 54 s.", "BoltzTraP2, band interpolation and Boltzmann transport, 2 runs (5 atoms, 5 bands): 6 s (72 irreducible k-points) and 7 s (35 irreducible k-points) on 4 vCPUs (AMD EPYC).", "Together these used 4.5 vCPU-minutes."]}}